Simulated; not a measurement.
{"formula": "La2Fe2C3", "space_group": "C2/m", "property": "magnetic ordering temperature, exchange couplings and magnons", "method": {"name": "r²SCAN linear response, with a classical Monte Carlo", "program": "The DFT code and UppASD 6.0.2"}, "notes": ["The spins are turned slightly, with all the electrons free to relax, and the energy is mapped on E = −Σ J e·e over pairs of unit vectors, so a positive J favours parallel spins.", "The Curie–Weiss temperature is much rougher than an ordering temperature, and can have the wrong sign where couplings compete.", "A coupling's neighbours are the number of such pairs that an atom of its first site has, on average.", "The remaining notes are on the crystal's structure and ground state.", "r²SCAN puts the magnetic metals Cr, Fe and Co too low in energy beside many of their compounds, so one that has been made can seem unstable, most of all where that element is among its competing phases.", "r²SCAN can give a metal moments that are too large, or that the real one lacks, and can choose the wrong order."], "caution": "Some of these results are doubtful; see the notes after them.", "structure": {"cell": {"a": 10.187, "b": 3.622, "c": 5.823, "beta": 104.5}, "sites": [["La", "4i", 0.3955, 0, 0.6875], ["Fe", "4i", 0.1614, 0, 0.9094], ["C", "2a", 0, 0, 0], ["C", "4i", 0.3021, 0, 0.2035]], "relaxed_in": "r²SCAN", "starting_structure": "a calculated one from the Alexandria database"}, "values": {"neel_temperature_K": 208, "mean_field_temperature_K": 852, "curie_weiss_temperature_K": -1480, "model_keeps_the_order": true, "magnon_bandwidth_meV": 269, "fastest_magnon_speed_km_per_s": 120, "mean_spins_with_what_they_induce_μB": {"Fe": 1.77}, "chief_couplings": [{"pair": "Fe–Fe", "distance_Å": 2.59, "neighbours": 2, "spins": "opposed", "J_meV": -56.5}, {"pair": "Fe–Fe", "distance_Å": 3.62, "neighbours": 2, "spins": "parallel", "J_meV": -19.3}, {"pair": "Fe–Fe", "distance_Å": 3.7, "neighbours": 1, "spins": "opposed", "J_meV": -152.7}, {"pair": "Fe–Fe", "distance_Å": 5.41, "neighbours": 4, "spins": "parallel", "J_meV": -6.7}, {"pair": "Fe–Fe", "distance_Å": 5.74, "neighbours": 2, "spins": "opposed", "J_meV": -4.4}, {"pair": "Fe–Fe", "distance_Å": 6.86, "neighbours": 4, "spins": "parallel", "J_meV": -1.7}]}, "ground_state": {"method": "r²SCAN", "program": "dft", "energy_above_hull_meV_per_atom": 119, "magnetic_order": "antiferromagnetic"}, "notes_on_the_results": {"notes": ["The state that began with all its spins parallel has lost its moments, and lies 112 meV per spin above this order in r²SCAN, which is far less than parallel spins do in the model. So its spins don't follow the model, and none of these values can be relied on.", "In this calculation it is a metal.", "All of one atom's couplings add up to: Fe +220 meV. In such a sum each counts as positive where it favours this order. The model fades them out between 12 and 24 Å, and each sum is of the faded ones, though the chief couplings are given whole. In the model, parallel spins lie 301 meV per spin above this order, with the structure held.", "In the model this order is stable against every small turn, so no spiral, canting or other order lies lower.", "Couplings that oppose this order cancel 34% of those that favour it. The Monte Carlo's figure is sensitive to errors in that share.", "The magnons are from linear spin-wave theory without anisotropy. The long waves' speed in the slowest direction couldn't be settled. The higher magnons would be broadened by the electrons' spin flips.", "The response is on a k-mesh of 972 points, with a smearing of 0.1 eV.", "A metal's distant couplings converge slowly. In our test on 142 metals of up to 16 atoms, by the force theorem, a k-mesh 1.5 times as fine, with the couplings faded out by 36 Å, changed the mean-field temperature by a median 1%. It changed those stiffnesses and magnon speeds that we would give as values by a median 3%, and one in ten by over 14%, and it reversed the order's stability against small turns in 9 of the metals."]}, "run_times": {"this_property": ["r²SCAN single point (7 atoms, 160 k-points, spin-polarised, light settings): 16 s on 4 vCPUs (AMD EPYC).", "r²SCAN single point with exchange couplings (7 atoms, 972 k-points, spin-polarised): 16 min on 16 vCPUs (Intel Xeon).", "UppASD, classical Heisenberg Monte Carlo temperature scan with the model's ground state and spin waves (2 spins and 1,104 couplings per cell, supercells of some thousands of spins): 7.8 min on 2 vCPUs (AMD EPYC).", "Together these used 4.5 vCPU-hours."]}}